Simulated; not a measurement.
{"material": "amorphous Ge₁₈In₁₆Se₃₇S₂₉", "nominal_atomic_percent": {"Ge": 18.0, "In": 16.0, "S": 29.0, "Se": 37.0}, "how_its_cells_were_made": "A learned potential (a NEP) cooled 6 melts of about 100 atoms (starting temperature 1200 K) at 0.7 K/ps, under 0.3 GPa, and another, PET-MAD, annealed them. VASP, in r²SCAN+rVV10 without spin, then relaxed each glass's atoms and volume at 0 K. The melts were cooled under a load, which was chosen to bring six trial glasses near their measured densities. So fast a quench leaves more disorder than a real glass has, and the composition may really crystallise or unmix.", "cell": "Number 5 of 6. One cell's values scatter about the glass's.", "atoms_in_the_cell": {"Ge": 18, "In": 16, "S": 29, "Se": 37}, "structure": {"method": "A learned potential's quench, last relaxed in r²SCAN+rVV10 by our DFT code.", "cubic_cell_side_angstrom": 14.131, "positions_angstrom": {"Ge": [[7.14, 3.51, 3.7], [10.9, 1.19, 10.93], [2.98, 12.51, 13.54], [0.02, 8.91, 3.02], [2.1, 6.44, 1.46], [10.21, 4.96, 5.29], [5.86, 12.21, 11.21], [4.9, 4.56, 1.08], [13.0, 2.73, 5.57], [1.49, 8.02, 7.77], [6.12, 9.75, 7.42], [14.01, 11.08, 8.97], [4.62, 3.48, 12.49], [13.67, 7.66, 10.02], [8.18, 6.91, 7.38], [10.27, 8.07, 13.74], [10.16, 3.82, 1.81], [8.62, 12.18, 4.76]], "In": [[6.64, 3.74, 8.85], [2.72, 3.46, 7.02], [10.04, 13.46, 13.31], [12.96, 11.33, 4.99], [1.19, 4.9, 10.59], [2.33, 9.2, 14.07], [4.58, 0.89, 9.78], [0.94, 0.32, 5.28], [10.08, 10.81, 2.15], [5.2, 12.3, 5.33], [1.85, 11.85, 2.8], [13.55, 13.61, 12.45], [7.85, 10.22, 13.26], [8.43, 0.06, 8.57], [4.63, 6.76, 7.36], [0.27, 1.47, 9.09]], "S": [[2.32, 10.85, 12.26], [12.12, 4.56, 6.4], [2.78, 4.36, 1.75], [5.22, 9.83, 5.39], [6.97, 13.52, 4.16], [2.47, 6.88, 6.18], [12.18, 13.16, 0.32], [10.14, 4.74, 13.89], [4.14, 4.08, 5.01], [10.13, 7.94, 11.47], [5.22, 2.45, 4.3], [10.07, 6.99, 6.2], [5.7, 10.23, 12.07], [8.85, 12.22, 7.01], [10.18, 5.6, 3.16], [4.9, 8.7, 8.88], [12.98, 5.83, 10.95], [7.91, 12.9, 10.75], [13.44, 7.68, 7.78], [13.93, 13.17, 3.46], [4.45, 12.36, 9.41], [11.16, 13.1, 10.99], [0.97, 2.84, 4.85], [0.37, 10.23, 1.24], [5.2, 2.49, 0.29], [9.59, 1.67, 12.61], [6.1, 2.49, 11.07], [0.6, 3.94, 8.34], [6.58, 6.58, 5.93]], "Se": [[9.48, 9.99, 11.14], [0.26, 6.58, 2.96], [2.01, 7.41, 10.1], [8.36, 5.55, 9.31], [4.23, 4.73, 8.91], [4.03, 11.68, 1.34], [8.23, 12.31, 0.62], [1.44, 14.13, 14.12], [8.38, 9.97, 3.94], [13.13, 9.81, 10.82], [1.33, 9.99, 4.69], [6.19, 12.16, 7.9], [1.18, 6.9, 13.46], [3.78, 8.06, 1.77], [2.37, 2.95, 11.88], [3.25, 13.69, 4.42], [13.13, 2.04, 11.4], [8.39, 9.23, 7.9], [2.68, 0.98, 7.99], [11.69, 6.28, 0.17], [8.43, 3.47, 5.74], [5.07, 5.71, 13.1], [4.72, 13.87, 12.49], [10.17, 1.94, 8.83], [0.73, 13.03, 10.17], [12.23, 11.52, 7.49], [12.25, 2.7, 1.91], [8.12, 8.06, 0.51], [11.95, 9.18, 3.83], [6.44, 5.53, 2.63], [12.99, 0.71, 6.95], [8.41, 2.24, 2.11], [11.6, 1.75, 3.94], [11.42, 10.1, 14.11], [1.97, 10.34, 8.13], [10.66, 12.83, 3.8], [6.33, 1.4, 7.7]]}}, "density": {"method": "The volume that VASP's r²SCAN+rVV10 gave after the learned potential's quench.", "known_error": "It was about 4% under the measured density in 32 chalcogenide glasses and films.", "g_per_cm3": 4.12}, "thermal_conductivity": {"method": "Calculated by the harmonic theory of Allen and Feldman, in r²SCAN+rVV10 without spin, by our plane-wave PAW DFT code. That relaxed the cell's atoms again at its volume, to 0.003 eV/Å, and found its force constants by perturbation theory, at 300 eV and Γ. They were interpolated to 4×4×4 wavevectors. The long-ranged forces of the Born charges are left out in this cell, where the filled and empty levels at that k-point, which may be a defect's, lie within 0.5 eV, and the levels there are smeared by 0.05 eV. A mode's diffusivity sums its couplings to the others by the heat flux, and we gave that sum's delta function a Gaussian's standard deviation of 0.48 meV, which is four spacings of the lower half of the modes. The modes have Bose–Einstein statistics, and the structure is frozen at every temperature. Anharmonicity, the long free paths of sound waves, any electrons' heat and a film's interfaces are left out.", "known_error": "It usually reads low, and it failed its check on changes. For about 35 chalcogenide glasses and films at room temperature, it gave a median of about 0.75 of the measured value, and 0.6 to 1.15 for eight in ten. Most bulk selenides read about 0.7, as did Ge₂Sb₂Te₅, the best-measured film, while one laboratory's films and two Te-rich glasses mostly read high. It followed the changes among bulk Ge–Ga–Se glasses, but among like tellurides it did worse than assuming none. Other temperatures are unchecked, and many such glasses soften or crystallise below 600 K.", "at_300_k_w_per_m_k": 0.164, "along_x_y_and_z_at_300_k_w_per_m_k": [0.17, 0.161, 0.16], "by_temperature_w_per_m_k": {"100 K": 0.145, "150 K": 0.156, "200 K": 0.16, "250 K": 0.162, "300 K": 0.164, "400 K": 0.165, "500 K": 0.166, "600 K": 0.166}}, "run_times": ["r²SCAN+rVV10 relaxation, perturbation theory and Allen–Feldman sums in our DFT code (100 atoms): 761 s on 16 vCPUs (AMD EPYC)."]}